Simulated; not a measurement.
{"formula": "YCuSc4S8", "space_group": "R3m", "property": "spin–orbit splittings at the band edges", "method": {"name": "r²SCAN with spin–orbit coupling", "program": "dft", "known_error": "In our tests on 11 semiconductors with no atom heavier than tellurium, r²SCAN's split-off energies were typically 5% under the measured ones (in Carrier and Wei, arXiv:cond-mat/0403409), while its gaps are usually too narrow, and its spin splittings have had only one test against measurement (Sakano et al., arXiv:1205.3005)."}, "notes": ["The bands, and so the gap, were made self-consistent with spin–orbit coupling, with no atom moved.", "The remaining notes are on the crystal's structure and ground state.", "r²SCAN puts Cu's and Ag's filled d levels too high, so such a compound's gap is typically 0.6 to 1.1 eV too narrow, and can close."], "caution": "Some of these results are doubtful; see the notes after them.", "structure": {"cell": {"a": 7.514, "c": 18.764}, "sites": [["Y", "3a", 0, 0, 0], ["Cu", "3a", 0, 0, 0.3724], ["Sc", "3a", 0, 0, 0.6245], ["Sc", "9b", 0.1744, 0.8256, 0.8285], ["S", "3a", 0, 0, 0.243], ["S", "3a", 0, 0, 0.7562], ["S", "9b", 0.1652, 0.8348, 0.0855], ["S", "9b", 0.1726, 0.8274, 0.5735]], "relaxed_in": "r²SCAN", "starting_structure": "a calculated one from the Alexandria database"}, "values": {"r²SCAN_gap_without_the_coupling_eV": 1.25, "r²SCAN_gap_with_the_coupling_eV": 1.22, "valence_top_at": "Γ", "conduction_bottom_at": "Γ", "valence_spin_splitting_meV": 0, "valence_spin_splitting_coefficient_α_eV_Å": 0.08, "conduction_spin_splitting_meV": 0}, "ground_state": {"method": "r²SCAN", "program": "dft", "energy_above_hull_meV_per_atom": 65, "magnetic_order": "none"}, "notes_on_the_results": {"notes": ["r²SCAN's gap with the coupling, 1.22 eV, is well under HSE06's with spin–orbit coupling, 2.09, which can make the spin splittings many times too large.", "Without the coupling, the valence edge at Γ has three levels within 73 meV. With it, the second pair of levels there lies 33 meV lower than the first, and the third 102 meV lower. The closest fit to one threefold level has a split-off energy of 45 meV. That doesn't count as a value, since unrelated levels can fit so small an energy by chance.", "Without the coupling, the conduction edge at Γ has three levels within 11 meV. With it, the second pair of levels there lies 2.8 meV higher than the first, and the third 13 meV higher. The closest fit to one threefold level has a split-off energy of 3.6 meV. That doesn't count as a value, since unrelated levels can fit so small an energy by chance.", "Spins at the valence edge: the band's two branches lie within 1 meV of each other. Near Γ they part by 2αk, with a linear coefficient α of 0.08 eV Å across [0 0 1] and next to nothing along it. The two branches carry next to no spin. What they have is about 8% of a full spin, and its share on one axis, 50%, doesn't count.", "Spins at the conduction edge: the band's two branches lie within 1 meV of each other. At Γ the level is fourfold, or nearly, so no one linear coefficient describes it."]}, "run_times": {"this_property": ["r²SCAN+SOC single point with band energies (14 atoms, 3×3×3 k-mesh, with a search for the band edges over many further k-points): 37 s on 16 vCPUs (AMD EPYC)."]}}